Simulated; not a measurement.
{"formula": "Mn2CoSb", "space_group": "Imm2", "property": "magnetic ground state among collinear orders", "method": {"name": "r²SCAN", "program": "dft", "known_error": "On metals of V to Ni other than oxides and halides in our tests, it told rightly whether a magnet has a net moment or is an antiferromagnet in 82 of 96, made strong magnets' net moments 14% too large on average, and gave moments to 13 of 22 that have no magnetic order. Its competing phases and elements may have used one too. Put on one zero, their energies agreed within 0.13 meV per atom in nine of ten, but about one magnetic run in fifty ended in another state."}, "notes": ["The moments are spins alone, and a site's is that within a sphere whose radius is about 0.4 of its atom's shortest bond.", "A label such as Mn1 counts that element's sites, in the structure's order.", "The values with spin–orbit coupling rest on a further run, with no atom moved and the spins started along c. All the others leave it out.", "r²SCAN puts the magnetic metals Cr, Fe and Co too low in energy beside many of their compounds, so one that has been made can seem unstable, most of all where that element is among its competing phases.", "r²SCAN can give a metal moments that are too large, or that the real one lacks, and can choose the wrong order.", "r²SCAN's large moments on Mn made several metals' volumes over 5% too large in our tests."], "caution": "Some of these results are doubtful; see the notes after them.", "structure": {"cell": {"a": 3.857, "b": 3.98, "c": 7.893}, "sites": [["Mn", "2a", 0, 0, 0], ["Mn", "2b", 0, 0.5, 0.2524], ["Co", "2a", 0, 0, 0.5149], ["Sb", "2b", 0, 0.5, 0.7556]], "relaxed_in": "r²SCAN", "starting_structure": "a calculated one from the Materials Project"}, "values": {"magnetic_order": "antiferromagnetic", "kind_of_order_is_decided_in_this_method": true, "net_moment_μB_per_formula_unit": 0.0, "site_moments_μB": {"Mn1": [3.64, -3.64], "Mn2": [3.73, -3.73], "Co": [1.73, -1.73]}, "with_spin_orbit": {"sizes_of_spin_moments_μB": {"Mn": 3.68, "Co": 1.72}}, "without_it_on_the_same_k_points": {"sizes_of_spin_moments_μB": {"Mn": 3.68, "Co": 1.73}}, "list_of_orders_from_another_structure_or_filling": [{"order": "spins opposed in 3/4 of the Mn1–Mn2 pairs at 2.70 Å and half of the Co–Mn1 pairs at 3.11 Å (1.3 μB on Co)", "energy_meV_per_magnetic_atom": -68}, {"order": "spins opposed in all of the Mn1–Mn2 pairs at 2.70 Å and all of the Co–Mn1 pairs at 3.11 Å", "energy_meV_per_magnetic_atom": -6.2}, {"order": "the ground state's order (spins opposed in half of the Mn1–Mn2 pairs at 2.70 Å and 1/3 of the Co–Mn1 pairs at 3.11 Å)", "energy_meV_per_magnetic_atom": -0.4}, {"order": "parallel spins", "energy_meV_per_magnetic_atom": 0}]}, "measured": ["Measured on Mn2CoSb (F-43m): saturation moment per atom 0.98 μB (polycrystal, 5 K, SQUID)."], "ground_state": {"method": "r²SCAN", "program": "dft", "energy_above_hull_meV_per_atom": 215}, "notes_on_the_results": {"notes": ["By their coarse meshes of k-points, the list's energies can be several meV off.", "The crystal's relaxation began in space group F-43m with 4 atoms in the primitive cell, and didn't keep that symmetry.", "Spins are parallel out to 2.69 Å, and opposed in all of the Mn1–Mn2 pairs at 2.75 Å and in none of the Co–Mn1 pairs at 2.77 Å. The spins form (001) layers 2.0 Å apart, two up and two down. In the usual cubic axes of the undistorted crystal, they are (100) layers.", "This is the lowest state found from ten collinear starts. The list's distances and energies, per Mn or Co atom, are from rougher runs with fewer k-points, on the structure to which parallel spins first relaxed. With the two compared states relaxed and with the full k-points, this state lies 15.4 meV per Mn or Co atom below parallel spins. The order that is lowest in the list ends 26 meV per Mn or Co atom above this one. The list leaves out further states, from +1.3 up.", "This order ends lower than in the list, after a relaxation that strains the crystal by up to 23.7% and shifts atoms by up to 0.06 Å.", "Parallel spins gain 96 meV per Mn or Co atom by a distortion that changes the crystal's symmetry, to which an opposed order led, and the comparison allows for that.", "The list is from before parallel spins gained 96 meV per Mn or Co atom, so its differences hold much of that gain, and aren't couplings of the spins."]}}